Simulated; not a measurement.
{"formula": "K3Mg2CdH9", "space_group": "P-3m1", "property": "spin–orbit splittings at the band edges", "method": {"name": "r²SCAN with spin–orbit coupling", "program": "dft", "known_error": "In our tests on 11 semiconductors with no atom heavier than tellurium, r²SCAN's split-off energies were typically 5% under the measured ones (in Carrier and Wei, arXiv:cond-mat/0403409), while its gaps are usually too narrow, and its spin splittings have had only one test against measurement (Sakano et al., arXiv:1205.3005)."}, "notes": ["The bands, and so the gap, were made self-consistent with spin–orbit coupling, with no atom moved.", "The crystal has an inversion, which with time reversal keeps every level twofold, so no band's spins are split.", "The remaining notes are on the crystal's structure and ground state.", "The gap in r²SCAN is typically 20 to 30% too narrow, by our tests."], "values": {"r²SCAN_gap_without_the_coupling_eV": 1.63, "r²SCAN_gap_with_the_coupling_eV": 1.63, "valence_top_at": "L", "conduction_bottom_at": "A", "valence_spin_splitting_meV": 0, "valence_spin_splitting_coefficient_α_eV_Å": 0, "conduction_spin_splitting_meV": 0, "conduction_spin_splitting_coefficient_α_eV_Å": 0}, "structure": {"cell": {"a": 5.697, "c": 6.979}, "sites": [["K", "1a", 0, 0, 0], ["K", "2d", "1/3", "2/3", 0.3363], ["Mg", "2d", "1/3", "2/3", 0.8386], ["Cd", "1b", 0, 0, 0.5], ["H", "3e", 0.5, 0, 0], ["H", "6i", 0.169, 0.831, 0.6704]], "relaxed_in": "r²SCAN", "starting_structure": "a calculated one from the Alexandria database"}, "ground_state": {"method": "r²SCAN", "program": "dft", "energy_above_hull_meV_per_atom": 28, "magnetic_order": "none"}, "notes_on_the_results": {"notes": ["Without the coupling, neither edge is a threefold level that lies clear of the other bands, so no split-off energy is given."]}, "run_times": {"this_property": ["r²SCAN+SOC single point with band energies (15 atoms, 4×4×4 k-mesh, with a search for the band edges over many further k-points): 5 s on 16 vCPUs (AMD EPYC)."]}}